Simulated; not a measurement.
{"what": "The least recoil energy that knocks O off a surface, as in sputtering and in the ion step of plasma atomic layer etching", "surface": "bare bixbyite Y₂O₃(111)", "kick": "It's given to the O atom, along the outward normal.", "series": "Other records change the material, its ending, the modifier, its coverage, the kicked atoms or the angle.", "method": "Born–Oppenheimer molecular dynamics in plane-wave PAW DFT, with r²SCAN in VASP, a cutoff of 400 eV and no dipole correction. It has Γ alone, Gaussian smearing of 0.08 eV, whose free energy it follows, and the PAW files O and Y_sv.", "search": "The kicked atoms are given one common velocity, and the rest start still, at 0 K. Velocity Verlet moves them on VASP's forces, with no thermostat and a time step that keeps each move under about 0.1 Å. As bonds stretch, the electrons are solved again from spin-polarised starts, and a lower state is taken. A trial near the threshold then goes back to about where that state became the lower. The energy that it still gains is added to the outward motion of the kicked atoms and their ligands. A trial ends once the leading atom has turned back, or has come clear, with whatever it carries, by 2.5 Å more than the covalent radii's sum and at least 4 Å, or by 0.8 Å less once it's over the whole slab and pulled by under 0.2 eV/Å. One that does neither in 1.6 ps or 700 steps, or that nears the slab's next image, counts as not leaving. One that is clear counts as leaving if it has energy to spare. That is its kinetic energy along the normal, less the binding that remains and the numerical drift of the total energy, of which a hot molecule, or one with atoms that weren't kicked, is charged only its rise's share. The binding comes from the slab and the fragment calculated apart, each neutral and as it stands. Kicks are tried until one that takes it off and one that doesn't lie within 6%. That assumes that a stronger kick never does less, which can fail where the atom runs into others or can take them with it. Where that seemed likely, a weaker kick was tried too.", "limits": "This is one site and one direction, and counts only the first flight. What leaves is taken to be neutral, and the electrons stay in their lowest state that was found. Their total spin is free to change, which a real flight may be too quick for, and would then cost more. There are no vibrations, which would spread the threshold, and no spin–orbit coupling, which would lower it for a heavy open-shell atom. It isn't the ion energy at which sputtering begins, since an ion passes on only part of its energy, and that has to be turned outwards.", "check_against_measurements": "Three thresholds in r²SCAN were checked against electron-beam damage. A threshold's largest part is the energy to free an atom, which was checked by 24 elements' cohesive energies, without zero-point or spin–orbit terms. In r²SCAN those are a mean of 0.36 eV (6%) off, and the differences between elements 0.51 eV (25%), of which 94% have the right sign. The three thresholds meet the marks that were set beforehand, and those differences miss theirs, of 20%. Neither check has a surface of this sort, so it's unchecked.", "slab": "Y₄₈O₇₂, over 194 Å². The slab was cut from the bulk crystal, with 3 trilayers, of which the lowest is held. Its back is bare and relaxed. Its lattice is r²SCAN+rVV10's, from our DFT code. Its free atoms were relaxed in r²SCAN in VASP, to a largest force of 0.04 eV/Å.", "threshold_in_r²SCAN": {"eV": 10.7, "between_eV": [10.51, 11.09], "found": "where the spare energy vanishes, by interpolation", "the_O_leaves_just_above_it_as": "O", "ratio_to_the_frozen_removal_energy": 1.12}, "the_kicked_atoms": {"about": "In r²SCAN, before the kick. Bonds are judged by distance, up to 1.25 times the covalent radii's sum, but none is counted between a compound's cations, and only one for an H on a non-metal. Bader's charges scatter by about 0.1 e between like atoms.", "kicked_mass_Da": 16.0, "depth_of_the_O_under_the_highest_atom_Å": 1.36, "bonds_to_the_rest_Å": {"O–Y": [2.23, 2.28, 2.35, 2.5]}, "Bader_charges_e": {"the_kicked_O": -1.49, "mean_of_the_atoms_that_hold_it": {"Y": 2.17}}, "the_slab's_gap_on_these_k_points_eV": 3.63}, "frozen_removal_energy": {"about": "The energy to take the kicked atoms far away with every atom frozen, theirs and the slab's, as single points on the r²SCAN structure. The slab and the free atoms are each neutral, and each the lowest that a few starting spins led to. The other methods start from r²SCAN's electronic states, and only rVV10 has long-range dispersion. Nothing relaxes, so it's more than a desorption energy.", "eV": {"r²SCAN": 9.51, "r²SCAN+rVV10": 9.58, "PBEsol": 9.77, "RPBE": 8.87, "HSE06": 9.12}, "the_methods": "agree that it costs energy", "spread_eV": 0.9, "spread_%_of_r²SCAN's": 9.5, "moments_in_r²SCAN_μB": {"free O": 2, "the slab that is left": 0.0}}, "trials_in_r²SCAN": [{"kick_eV": 10.51, "outcome": "O comes clear, but would fall back", "after_fs": 98, "steps_calculated": 62, "highest_rise_Å": 5.38, "kinetic_energy_along_the_normal_eV": 0.61, "binding_that_remains_eV": 0.73, "spare_eV": -0.24, "gained_by_changes_of_spin_state_eV": 0.01, "drift_of_the_total_energy_%_of_the_kick": 1.2}, {"kick_eV": 11.09, "outcome": "O leaves", "after_fs": 81, "steps_calculated": 60, "highest_rise_Å": 5.27, "kinetic_energy_along_the_normal_eV": 1.28, "binding_that_remains_eV": 0.7, "spare_eV": 0.48, "gained_by_changes_of_spin_state_eV": 0.05, "drift_of_the_total_energy_%_of_the_kick": 0.9}, {"kick_eV": 13.62, "outcome": "O leaves", "after_fs": 55, "steps_calculated": 61, "highest_rise_Å": 5.08, "kinetic_energy_along_the_normal_eV": 4.12, "binding_that_remains_eV": 0.81, "spare_eV": 3.23, "gained_by_changes_of_spin_state_eV": 0.03, "drift_of_the_total_energy_%_of_the_kick": 0.6}], "the_slowest_flight_that_left": {"about": "In r²SCAN, after the kick of 11.09 eV. The rise, the kinetic energy and the pull are along the normal, for the centre of mass of the kicked atoms with any ligands that hung on them, less any that have broken away. Their moment is that within the PAW spheres, which hold only part of it.", "columns": ["fs", "rise_Å", "kinetic_energy_eV", "the_cell's_potential_energy_eV", "pull_back_eV_per_Å", "moment_μB"], "rows": [[4.7, 0.54, 10.64, 0.47, 1.51, 0.0], [9.56, 1.08, 9.45, 1.63, 3.01, 0.0], [13.92, 1.52, 7.88, 3.08, 4.0, 0.0], [19.81, 2.05, 5.73, 4.97, 3.72, 0.38], [26.75, 2.58, 4.07, 6.42, 2.58, 0.67], [33.46, 3.02, 3.12, 7.28, 1.78, 0.75], [42.55, 3.55, 2.46, 7.95, 1.12, 0.97], [52.71, 4.07, 1.95, 8.52, 0.86, 1.06], [63.98, 4.59, 1.59, 8.92, 0.61, 1.15], [74.17, 5.02, 1.38, 9.08, 0.39, 1.2]], "hardest_pull_eV_per_Å": 4.18, "at_a_rise_of_Å": 1.88, "as_O_comes_clear": {"angle_from_the_normal_deg": 17, "kinetic_energy_of_its_sideways_motion_eV": 0.12, "kinetic_energy_of_the_slab_eV": 0.64, "largest_move_of_an_atom_of_the_slab_Å": 0.32}}, "least_energy_of_a_particle_that_could_give_the_kick": {"about": "By the kinematics of one elastic head-on collision, from the r²SCAN threshold. They hold only for one direct hit from behind the atom, as by an electron that has crossed a thin foil, and aren't thresholds for a plasma's ions.", "an_ion_eV": {"He": 16.7, "Ne": 10.8, "Ar": 13.1, "Kr": 19.9, "Xe": 27.6}, "an_electron_keV": 72.8}, "tests_of_the_method": {"The frozen removal energy in r²SCAN on a shifted 2×2 mesh": {"eV": 9.54, "difference_eV": 0.03, "difference_%": 0.3}}, "structure": {"about": "In Å, with atoms counted from 0.", "cell": [[14.966, 0.0, 0.0], [-7.483, 12.961, 0.0], [0.0, 0.0, 22.0]], "symbols": ["O", "O", "O", "O", "O", "O", "O", "O", "O", "O", "O", "O", "Y", "Y", "Y", "Y", "Y", "Y", "Y", "Y", "Y", "Y", "Y", "Y", "Y", "Y", "Y", "Y", "O", "O", "O", "O", "O", "O", "O", "O", "O", "O", "O", "O", "O", "O", "O", "O", "O", "O", "O", "O", "O", "O", "O", "O", "Y", "Y", "Y", "Y", "Y", "Y", "Y", "Y", "Y", "Y", "Y", "Y", "Y", "Y", "Y", "Y", "O", "O", "O", "O", "O", "O", "O", "O", "O", "O", "O", "O", "O", "O", "O", "O", "O", "O", "O", "O", "O", "O", "O", "O", "Y", "Y", "Y", "Y", "Y", "Y", "Y", "Y", "Y", "Y", "Y", "Y", "Y", "Y", "Y", "Y", "O", "O", "O", "O", "O", "O", "O", "O", "O", "O", "O", "O"], "positions": [[1.81, 9.658, 2.001], [-0.028, 6.558, 2.0], [-1.793, 9.699, 2.0], [3.585, 6.307, 2.317], [-3.818, 6.697, 2.316], [0.222, 12.912, 2.317], [2.027, 3.454, 2.459], [9.456, 9.473, 2.458], [10.955, 0.029, 2.457], [7.666, 6.412, 2.45], [9.199, 3.11, 2.449], [5.573, 3.434, 2.451], [3.394, 8.45, 2.894], [7.278, 2.026, 2.811], [-1.866, 5.791, 2.893], [5.596, 5.64, 2.811], [9.565, 5.29, 2.811], [-1.538, 11.675, 2.894], [7.582, 8.562, 3.041], [-0.003, 8.638, 2.75], [3.754, 2.286, 3.041], [11.103, 2.109, 3.04], [-3.504, 8.785, 3.039], [0.318, 2.337, 3.259], [1.874, 11.597, 3.039], [-5.621, 11.512, 3.259], [5.294, 12.068, 3.259], [1.62, 5.534, 3.039], [7.161, 10.858, 3.368], [13.301, 1.325, 3.368], [1.976, 0.774, 3.368], [5.379, 0.816, 3.641], [5.496, 7.889, 3.642], [11.563, 4.25, 3.64], [-3.515, 11.072, 3.805], [3.86, 10.464, 3.806], [-0.355, 4.382, 3.806], [-1.696, 7.598, 4.076], [-0.058, 10.624, 4.076], [1.743, 7.694, 4.076], [9.205, 5.402, 4.982], [7.555, 2.283, 4.982], [5.68, 5.271, 4.982], [10.995, 1.901, 5.219], [3.628, 2.483, 5.219], [7.816, 8.572, 5.22], [2.033, 12.133, 5.368], [2.005, 5.128, 5.368], [-4.048, 8.655, 5.368], [0.29, 2.111, 5.441], [-5.803, 11.648, 5.441], [5.503, 12.157, 5.441], [11.012, 4.162, 5.814], [7.169, 10.668, 5.843], [5.578, 1.338, 5.815], [13.134, 1.413, 5.843], [2.136, 0.875, 5.843], [5.85, 7.456, 5.815], [-0.001, 4.318, 6.032], [7.48, 4.319, 6.026], [3.738, 10.801, 6.032], [-3.746, 10.798, 6.032], [3.949, 4.475, 6.235], [0.305, 10.927, 6.207], [9.38, 7.298, 6.235], [1.824, 7.228, 6.207], [-2.139, 7.761, 6.206], [9.11, 1.183, 6.235], [-0.294, 6.528, 6.617], [-1.686, 9.946, 6.617], [1.97, 9.443, 6.617], [5.44, 9.464, 6.689], [-2.011, 3.513, 6.689], [-3.439, 12.941, 6.688], [3.96, 6.739, 6.828], [11.336, 6.156, 6.827], [7.143, 0.06, 6.828], [5.756, 3.234, 7.074], [7.403, 6.354, 7.074], [9.281, 3.368, 7.073], [1.692, 1.044, 7.973], [7.538, 10.968, 7.973], [13.211, 0.944, 7.973], [-3.971, 10.529, 8.257], [3.617, 11.131, 8.258], [0.344, 4.258, 8.258], [9.579, 7.82, 8.407], [9.463, 0.75, 8.407], [3.398, 4.386, 8.407], [0.315, 10.74, 8.702], [1.658, 7.312, 8.703], [-1.983, 7.864, 8.703], [-3.983, 12.813, 9.023], [-0.324, 6.303, 8.803], [5.602, 9.999, 9.023], [-1.866, 10.084, 8.802], [2.18, 9.529, 8.802], [-1.628, 3.105, 9.023], [7.379, 0.074, 9.008], [7.48, 12.959, 9.303], [11.206, 6.353, 9.008], [3.855, 6.528, 9.008], [11.564, 0.189, 9.164], [7.682, 6.608, 9.246], [1.861, 2.847, 9.164], [9.362, 2.999, 9.245], [5.396, 3.349, 9.246], [9.015, 9.92, 9.164], [7.294, 2.223, 9.613], [5.758, 5.527, 9.613], [9.388, 5.205, 9.612], [-2.036, 5.184, 9.605], [-1.978, 12.127, 9.605], [4.005, 8.606, 9.605], [11.372, 2.33, 9.75], [3.811, 1.942, 9.75], [7.256, 8.684, 9.75], [5.668, 11.942, 10.061], [0.021, 2.076, 10.06], [-5.698, 11.899, 10.061]], "held_atoms": [0, 1, 2, 3, 4, 5, 6, 7, 8, 9, 10, 11, 12, 13, 14, 15, 16, 17, 18, 19, 20, 21, 22, 23, 24, 25, 26, 27, 28, 29, 30, 31, 32, 33, 34, 35, 36, 37, 38, 39], "kicked_atoms": [89], "direction_of_the_kick": [0, 0, 1], "moves_of_over_0.2_Å_by_the_end_of_the_trial_at_11.09_eV": {"O 70": [-0.11, 0.08, 0.17], "O 89": [0.68, -0.33, 5.27], "Y 95": [-0.13, -0.1, 0.14], "Y 96": [0.0, 0.0, 0.32], "Y 98": [0.11, 0.11, 0.24]}}, "run_times": ["r²SCAN relaxation in VASP (120 atoms): 1,706 s on 32 vCPUs (AMD EPYC).", "single point in VASP (r²SCAN), 7 runs (119 to 120 atoms): 182 to 3,256 s each on 32 vCPUs (AMD EPYC, Intel Xeon).", "single points of a free atom or molecule in VASP, in several spin states (r²SCAN) (1 atoms): 37 s on 16 vCPUs (AMD EPYC).", "a leg of a r²SCAN trajectory in VASP, 14 runs (120 atoms): 2,018 to 5,900 s each on 32 vCPUs (AMD EPYC, Intel Xeon).", "single points in VASP (r²SCAN, r²SCAN+rVV10, PBEsol, RPBE), 2 runs (119 to 120 atoms): 375 to 688 s each on 32 vCPUs (AMD EPYC).", "single points of a free atom or molecule in VASP, in several spin states (r²SCAN, r²SCAN+rVV10, PBEsol, RPBE) (1 atoms): 45 s on 16 vCPUs (AMD EPYC).", "r²SCAN single point in VASP, with Bader's charges by critic2 (120 atoms): 306 s on 32 vCPUs (Intel Xeon).", "single points in VASP (r²SCAN, HSE06), 2 runs (119 to 120 atoms): 1,606 to 2,510 s each on 32 vCPUs (AMD EPYC, Intel Xeon).", "single points of a free atom or molecule in VASP, in several spin states (r²SCAN, HSE06) (1 atoms): 55 s on 16 vCPUs (AMD EPYC)."]}